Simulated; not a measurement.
{"formula": "HgCd3Se4", "space_group": "Pmn2_1", "property": "infrared spectrum", "method": {"name": "r²SCAN+rVV10, from the harmonic vibrations at Γ and the Born charges, with the response to a field in r²SCAN", "program": "dft", "known_error": "In our tests of r²SCAN on 200 measured infrared and Raman lines of 41 crystals, half of the frequencies were within 1.6% and nine in ten within 7%, soft ones worst, but no intensity was compared with a measurement."}, "notes": ["By symmetry, the optical modes are 10A2, seen in Raman spectra alone; and 13A1 + 9B1 + 13B2, seen in both Raman and infrared spectra.", "Only a few kinds of bond are examined in naming a mode's motion, so it may also stretch others.", "The lines are at their harmonic, transverse frequencies. Stability away from Γ wasn't calculated. Intensities are areas, averaged over directions and for a mole of the formula as it's written. A relative one has the largest as 100, and is null where symmetry forbids the line. Brackets give the direction of the field that is absorbed. Only the main shares of the kinetic energy are given.", "The values leave out spin–orbit coupling.", "The remaining notes are on the crystal's structure and ground state.", "Without spin–orbit coupling, a narrow gap in r²SCAN+rVV10 of a compound of Sb, Te, Hg or Tl can be too wide as well as too narrow.", "With spin–orbit coupling a gap in r²SCAN+rVV10 is usually too narrow, so it needn't be nearer the real one than the gap without."], "caution": "Some of these results are doubtful; see the notes after them.", "structure": {"cell": {"a": 8.643, "b": 7.488, "c": 7.061}, "sites": [["Hg", "2a", 0, 0.1661, 0], ["Cd", "2a", 0, 0.8335, 0.5008], ["Cd", "4b", 0.25, 0.6665, 0.0006], ["Se", "2a", 0, 0.1665, 0.6222], ["Se", "2a", 0, 0.8311, 0.1261], ["Se", "4b", 0.2485, 0.6658, 0.626]], "relaxed_in": "r²SCAN+rVV10", "starting_structure": "a calculated one from the Alexandria database"}, "values": {"infrared_active_lines": 35, "strongest_line_cm-1": 156, "its_intensity_km_per_mol": 412, "total_intensity_km_per_mol": 1325, "highest_polar_longitudinal_frequency_cm-1": 201, "lines": [{"frequency_cm-1": 22, "symmetry": "A2", "relative_intensity": null, "raman_active": true, "kinetic_energy": "Hg 60%, Se 23%, Cd 18%"}, {"frequency_cm-1": 24, "symmetry": "A1 (∥ c)", "relative_intensity": 0, "raman_active": true, "kinetic_energy": "Hg 54%, Se 23%, Cd 23%"}, {"frequency_cm-1": 28, "symmetry": "B1 (∥ a)", "relative_intensity": 0, "raman_active": true, "kinetic_energy": "Cd 39%, Hg 39%, Se 22%"}, {"frequency_cm-1": 30, "symmetry": "A2", "relative_intensity": null, "raman_active": true, "kinetic_energy": "Cd 65%, Se 35%"}, {"frequency_cm-1": 33, "symmetry": "B2 (∥ b)", "relative_intensity": 0, "raman_active": true, "kinetic_energy": "Hg 70%, Se 17%"}, {"frequency_cm-1": 36, "symmetry": "A1 (∥ c)", "relative_intensity": 1, "raman_active": true, "kinetic_energy": "Hg 44%, Cd 37%, Se 19%"}, {"frequency_cm-1": 38, "symmetry": "B2 (∥ b)", "relative_intensity": 0, "raman_active": true, "kinetic_energy": "Hg 45%, Cd 36%, Se 18%"}, {"frequency_cm-1": 40, "symmetry": "A1 (∥ c)", "relative_intensity": 0, "raman_active": true, "kinetic_energy": "Cd 49%, Hg 26%, Se 25%"}, {"frequency_cm-1": 45, "symmetry": "A2", "relative_intensity": null, "raman_active": true, "kinetic_energy": "Cd 69%, Se 29%"}, {"frequency_cm-1": 47, "symmetry": "B1 (∥ a)", "relative_intensity": 0, "raman_active": true, "kinetic_energy": "Cd 69%, Se 29%"}, {"frequency_cm-1": 48, "symmetry": "B2 (∥ b)", "relative_intensity": 0, "raman_active": true, "kinetic_energy": "Cd 70%, Se 29%"}, {"frequency_cm-1": 49, "symmetry": "A2", "relative_intensity": null, "raman_active": true, "kinetic_energy": "Cd 71%, Se 26%"}, {"frequency_cm-1": 52, "symmetry": "B1 (∥ a)", "relative_intensity": 0, "raman_active": true, "kinetic_energy": "Cd 69%, Se 24%"}, {"frequency_cm-1": 54, "symmetry": "A1 (∥ c)", "relative_intensity": 0, "raman_active": true, "kinetic_energy": "Cd 73%, Se 26%"}, {"frequency_cm-1": 96, "symmetry": "A2", "relative_intensity": null, "raman_active": true, "kinetic_energy": "Cd 57%, Se 21%, Hg 21%"}, {"frequency_cm-1": 99, "symmetry": "B2 (∥ b)", "relative_intensity": 0, "raman_active": true, "kinetic_energy": "Cd 60%, Se 24%, Hg 16%"}, {"frequency_cm-1": 106, "symmetry": "B2 (∥ b)", "relative_intensity": 0, "raman_active": true, "kinetic_energy": "Cd 61%, Se 24%"}, {"frequency_cm-1": 115, "symmetry": "B2 (∥ b)", "relative_intensity": 0, "raman_active": true, "kinetic_energy": "Cd 73%, Se 18%"}, {"frequency_cm-1": 116, "symmetry": "B1 (∥ a)", "relative_intensity": 3, "raman_active": true, "kinetic_energy": "Cd 68%, Hg 23%"}, {"frequency_cm-1": 119, "symmetry": "A1 (∥ c)", "relative_intensity": 1, "raman_active": true, "kinetic_energy": "Cd 74%, Hg 18%"}, {"frequency_cm-1": 121, "symmetry": "A1 (∥ c)", "relative_intensity": 1, "raman_active": true, "kinetic_energy": "Cd 70%, Hg 20%"}, {"frequency_cm-1": 154, "symmetry": "A2", "relative_intensity": null, "raman_active": true, "kinetic_energy": "Se 82%", "motion": "stretches Hg–Se"}, {"frequency_cm-1": 156, "symmetry": "A1 (∥ c)", "relative_intensity": 100, "raman_active": true, "kinetic_energy": "Se 60%, Cd 36%", "motion": "stretches Cd–Se"}, {"frequency_cm-1": 157, "symmetry": "B2 (∥ b)", "relative_intensity": 79, "raman_active": true, "kinetic_energy": "Se 71%, Cd 21%", "motion": "stretches Hg–Se and Cd–Se"}, {"frequency_cm-1": 157, "symmetry": "B1 (∥ a)", "relative_intensity": 82, "raman_active": true, "kinetic_energy": "Se 62%, Cd 33%", "motion": "stretches Cd–Se and Hg–Se"}, {"frequency_cm-1": 161, "symmetry": "A1 (∥ c)", "relative_intensity": 0, "raman_active": true, "kinetic_energy": "Se 79%, Cd 17%"}, {"frequency_cm-1": 163, "symmetry": "B2 (∥ b)", "relative_intensity": 0, "raman_active": true, "kinetic_energy": "Se 77%, Cd 16%", "motion": "stretches Hg–Se"}, {"frequency_cm-1": 164, "symmetry": "A1 (∥ c)", "relative_intensity": 0, "raman_active": true, "kinetic_energy": "Se 93%", "motion": "stretches Hg–Se"}, {"frequency_cm-1": 166, "symmetry": "B1 (∥ a)", "relative_intensity": 0, "raman_active": true, "kinetic_energy": "Se 99%", "motion": "stretches Cd–Se"}, {"frequency_cm-1": 171, "symmetry": "A1 (∥ c)", "relative_intensity": 0, "raman_active": true, "kinetic_energy": "Se 94%", "motion": "stretches Cd–Se"}, {"frequency_cm-1": 175, "symmetry": "A2", "relative_intensity": null, "raman_active": true, "kinetic_energy": "Se 69%, Cd 31%", "motion": "stretches Cd–Se"}, {"frequency_cm-1": 175, "symmetry": "B2 (∥ b)", "relative_intensity": 15, "raman_active": true, "kinetic_energy": "Se 70%, Cd 29%", "motion": "stretches Cd–Se"}, {"frequency_cm-1": 176, "symmetry": "A2", "relative_intensity": null, "raman_active": true, "kinetic_energy": "Se 66%, Cd 34%", "motion": "stretches Cd–Se"}, {"frequency_cm-1": 179, "symmetry": "B2 (∥ b)", "relative_intensity": 2, "raman_active": true, "kinetic_energy": "Se 74%, Cd 25%", "motion": "stretches Cd–Se"}, {"frequency_cm-1": 180, "symmetry": "B1 (∥ a)", "relative_intensity": 17, "raman_active": true, "kinetic_energy": "Se 71%, Cd 28%", "motion": "stretches Cd–Se"}, {"frequency_cm-1": 181, "symmetry": "A1 (∥ c)", "relative_intensity": 0, "raman_active": true, "kinetic_energy": "Se 70%, Cd 29%", "motion": "stretches Cd–Se"}, {"frequency_cm-1": 182, "symmetry": "A2", "relative_intensity": null, "raman_active": true, "kinetic_energy": "Se 72%, Cd 27%", "motion": "stretches Cd–Se"}, {"frequency_cm-1": 185, "symmetry": "B1 (∥ a)", "relative_intensity": 0, "raman_active": true, "kinetic_energy": "Se 71%, Cd 29%", "motion": "stretches Cd–Se"}, {"frequency_cm-1": 186, "symmetry": "B2 (∥ b)", "relative_intensity": 0, "raman_active": true, "kinetic_energy": "Se 77%, Cd 22%", "motion": "stretches Cd–Se"}, {"frequency_cm-1": 187, "symmetry": "A1 (∥ c)", "relative_intensity": 7, "raman_active": true, "kinetic_energy": "Se 78%, Cd 20%", "motion": "stretches Cd–Se"}, {"frequency_cm-1": 187, "symmetry": "B2 (∥ b)", "relative_intensity": 0, "raman_active": true, "kinetic_energy": "Se 86%", "motion": "stretches Cd–Se"}, {"frequency_cm-1": 191, "symmetry": "B2 (∥ b)", "relative_intensity": 5, "raman_active": true, "kinetic_energy": "Se 77%, Cd 21%", "motion": "stretches Cd–Se"}, {"frequency_cm-1": 191, "symmetry": "B1 (∥ a)", "relative_intensity": 0, "raman_active": true, "kinetic_energy": "Se 76%, Cd 24%", "motion": "stretches Cd–Se"}, {"frequency_cm-1": 194, "symmetry": "A1 (∥ c)", "relative_intensity": 0, "raman_active": true, "kinetic_energy": "Se 78%, Cd 21%", "motion": "stretches Cd–Se"}, {"frequency_cm-1": 195, "symmetry": "A2", "relative_intensity": null, "raman_active": true, "kinetic_energy": "Se 78%, Cd 22%", "motion": "stretches Cd–Se"}]}, "ground_state": {"method": "r²SCAN+rVV10", "program": "dft", "energy_above_hull_meV_per_atom": 11, "magnetic_order": "none"}, "notes_on_the_results": {"notes": ["The second strongest line, at 157 cm⁻¹, is 82% as strong as the strongest, so a small error could make them change places.", "The Born charges, as means over directions and each element's atoms, are 2.67 for Hg, 2.25 for Cd and −2.36 for Se.", "The remaining notes are on the crystal's structure and ground state.", "The ground state's band edges weren't searched for again with spin–orbit coupling, so its gap with that may be too wide."]}, "run_times": {"this_property": ["r²SCAN+rVV10 finite-difference Γ-point phonons with their ground state (16 atoms, 96 k-points): 6.8 min on 16 vCPUs (AMD EPYC).", "r²SCAN DFPT permittivity and Born charges with their ground state (16 atoms, 96 k-points, further k-points of its own for the field's response): 2.7 min on 16 vCPUs (AMD EPYC).", "Together these used 2.5 vCPU-hours."]}}